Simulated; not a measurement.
{"formula": "W6Fe7", "space_group": "R-3m", "property": "electric field gradients and quadrupole couplings", "method": {"name": "r²SCAN", "program": "dft", "known_error": "In our tests on 74 crystals, none a known magnet or with a U, 83 quadrupole couplings lay typically 10% from the measured ones, but small ones can be far off, and in four salts with nearly degenerate d orbitals Fe's Mössbauer splittings were mostly 1.6 to 3 times too large."}, "notes": ["The gradients are for atoms at rest. Vzz is the tensor's principal value of largest size. A site's number counts its element's sites in the structure's order.", "Spin–orbit coupling is left out, which can move the gradients at and beside W. In our tests it moved some heavy elements' by next to nothing, and Bi's in Bi₂Se₃ by over half.", "We haven't compared a gradient at W2 and W3 with measurement, so the known error doesn't cover it.", "The gradients are those of the magnetic state, whose order, uneven filling of the orbitals or slight distortion can give a site a gradient or an asymmetry that the structure's symmetry forbids. Where it makes a site's atoms differ, the largest is given.", "The remaining notes are on the crystal's structure and ground state.", "r²SCAN puts the magnetic metals Cr, Fe and Co too low in energy beside many of their compounds, so one that has been made can seem unstable, most of all where that element is among its competing phases.", "r²SCAN can give a metal moments that are too large, or that the real one lacks, and can choose the wrong order."], "caution": "Some of these results are doubtful; see the notes after them.", "structure": {"cell": {"a": 4.777, "c": 26.122}, "sites": [["W", "6c", 0, 0, 0.1679], ["W", "6c", 0, 0, 0.3487], ["W", "6c", 0, 0, 0.4521], ["Fe", "3a", 0, 0, 0], ["Fe", "18h", 0.1656, 0.8344, 0.7429]], "relaxed_in": "r²SCAN", "starting_structure": "a calculated one from the Materials Project"}, "values": {"sites": {"W1": {"Vzz_1e21_V_per_m2": null}, "W2": {"Vzz_1e21_V_per_m2": 1.38, "asymmetry": 0.0}, "W3": {"Vzz_1e21_V_per_m2": 0.48, "asymmetry": 0.0}, "Fe1": {"Vzz_1e21_V_per_m2": -4.3, "asymmetry": 0.0, "Vzz_axis": "along c"}, "Fe2": {"Vzz_1e21_V_per_m2": -1.67, "asymmetry": 0.96, "Vzz_axis": "at 37° to its shortest bond (to Fe)"}}}, "ground_state": {"method": "r²SCAN", "program": "dft", "energy_above_hull_meV_per_atom": 129, "magnetic_order": "antiferromagnetic"}, "notes_on_the_results": {"notes": ["In 10²¹ V/m², Vzz comes out as +0.06 (asymmetry 0.00) at W1. That isn't given as a value, since it changes much with the k-points.", "By Löwdin's projections, Fe1's d orbitals hold 6.70 electrons, and dxy + dx²−y² − (dxz + dyz)/2 − dz² is −0.13, with z along the axis of Vzz; Fe2's d orbitals hold 6.76 electrons, and dxy + dx²−y² − (dxz + dyz)/2 − dz² is −0.03, with z along the axis of Vzz. These counts move charge from anions to cations, so they compare only between sites with like neighbours, and to about 0.03 electron. A positive imbalance makes Vzz more positive, but uneven p orbitals, which aren't counted, often outweigh it.", "At W2 and W3, a coarser mesh of k-points may change the gradient by up to a quarter, or by 0.04 × 10²¹ V/m² where it is small.", "Where the asymmetry is near 1, Vzz's sign and axis say little."]}, "run_times": {"this_property": ["r²SCAN single point with electric field gradients, 2 runs (26 atoms, spin-polarised): 57 s (196 k-points) and 1.8 min (289 k-points) on 16 vCPUs (AMD EPYC).", "r²SCAN single point (26 atoms, 289 k-points, spin-polarised): 1.9 min on 16 vCPUs (AMD EPYC).", "Together these used 75 vCPU-minutes."]}}